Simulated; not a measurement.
{"material": "amorphous Si₀.₈Sr₀.₂O₁.₈ on 3C-SiC", "family": "amorphous insulators on silicon, germanium and other cubic channels", "design": {"channel": "3C-SiC", "host": "Si", "guest": "Sr", "share": 0.2, "nitrogen": 0}, "what": "one cell of amorphous Si₀.₈Sr₀.₂O₁.₈", "formula": "Sr8O72Si32", "method": "Quenched from the melt with the learned potential PET-MAD, which also gave the vibrations, and relaxed with its cell in r²SCAN (our DFT code). The gap with vibrations is from one snapshot, so its difference from the gap at rest is noisy. A gap is at Γ. It passes over one filled level for every 20 anions, and up to as many empty ones that are spread over fewer than ten atoms. The optical permittivity is from r²SCAN in VASP.", "check_against_measurements": {"summary": "This method failed its check, against internal photoemission from one group on 12 channels and photoemission from seven groups on silicon. Between channels, a change in the insulator's conduction edge over the channel's valence edge was 0.68 eV off (root mean square), where 0.5 was allowed and predicting no change gives 0.70. A change of insulator was 0.69 eV off for electrons, against 0.64, and 0.87 for holes, against 0.92. Without silica, both were about twice as far off as predicting no change. Against internal photoemission, the conduction edges of insulators other than silica lay 0.5 eV too low on silicon, on average, and 0.5 eV too high on germanium. Barriers for holes were 0.7 eV too high on average, and Al₂O₃'s and HfO₂'s on silicon 0.9 to 2.3 eV too high. Nine of the alloy channels weren't compared, SiGe among them. The channel's gap, which the barrier for electrons subtracts, is unchecked, as are the density, the permittivity and the bonds.", "properties": {}}, "caveats": ["By our own rule, a cell is partly crystallised if its cations' strongest Bragg peak is over half a perfect crystal's. Glassy ones have 0.15 to 0.4 of it, and some lie between.", "The hybrid's gaps of these glasses can miss those of real films by about 2 eV either way. Silica's is 9.9 eV against a measured 8.9 (Afanas'ev and Stesmans, 2000)."], "quench_ps": 13.8, "partly_crystallised": false, "density_g_cm3": 2.661, "optical_permittivity_zz": 2.286, "gap_ev": {"r2scan": 4.684, "hse06": 5.732, "dielectric_dependent_pbe0": 8.297, "dielectric_dependent_pbe0_with_vibrations": 8.241}, "cations": {"Si": {"anions_around": 4.0, "median_bond_angstrom": 1.625}, "Sr": {"anions_around": 6.125, "median_bond_angstrom": 2.587}}, "largest_force_left_ev_angstrom": 0.049, "structure_from_learned_potential": {"lattice_angstrom": [[11.943, 0.0, 0.0], [0.0, 11.943, 0.0], [0.0, 0.0, 11.943]], "sites_fractional": [["Si", 0.2726, 0.1683, 0.3971], ["O", 0.5913, 0.9182, 0.4125], ["Sr", 0.4291, 0.8048, 0.3707], ["O", 0.8921, 0.873, 0.5443], ["Sr", 0.9822, 0.5341, 0.0197], ["Si", 0.2758, 0.9734, 0.7036], ["Si", 0.4467, 0.4934, 0.5003], ["O", 0.9132, 0.0281, 0.6847], ["O", 0.7294, 0.4935, 0.5255], ["O", 0.9506, 0.0482, 0.9071], ["O", 0.9341, 0.4417, 0.4647], ["Si", 0.667, 0.2525, 0.3144], ["Sr", 0.2591, 0.2775, 0.0668], ["O", 0.648, 0.3847, 0.9807], ["O", 0.173, 0.5789, 0.0682], ["O", 0.74, 0.0374, 0.536], ["O", 0.2686, 0.7256, 0.4712], ["Sr", 0.1039, 0.1527, 0.6232], ["O", 0.1377, 0.155, 0.4001], ["Si", 0.3342, 0.2096, 0.8154], ["O", 0.0275, 0.2507, 0.7682], ["O", 0.4226, 0.4589, 0.3717], ["Si", 0.0835, 0.9187, 0.2099], ["Si", 0.621, 0.619, 0.2203], ["O", 0.3338, 0.5311, 0.5635], ["O", 0.8212, 0.6625, 0.9661], ["O", 0.5017, 0.3922, 0.5708], ["O", 0.1154, 0.1268, 0.0272], ["O", 0.5382, 0.2833, 0.3377], ["O", 0.993, 0.5932, 0.3172], ["Si", 0.012, 0.1121, 0.356], ["Si", 0.4257, 0.347, 0.291], ["O", 0.3148, 0.8836, 0.7996], ["O", 0.664, 0.58, 0.8505], ["O", 0.7321, 0.7147, 0.5185], ["Si", 0.7479, 0.6884, 0.8492], ["Si", 0.868, 0.0079, 0.5549], ["O", 0.8731, 0.7755, 0.3509], ["Sr", 0.9381, 0.23, 0.0777], ["O", 0.2799, 0.5665, 0.8614], ["O", 0.642, 0.4973, 0.1646], ["O", 0.9495, 0.6625, 0.5217], ["Si", 0.7017, 0.9121, 0.9404], ["Si", 0.6328, 0.0373, 0.4463], ["O", 0.9075, 0.7016, 0.1476], ["O", 0.0745, 0.7889, 0.2478], ["Si", 0.7089, 0.3977, 0.1048], ["Si", 0.2323, 0.619, 0.5363], ["Si", 0.8014, 0.7424, 0.0745], ["Sr", 0.4936, 0.7923, 0.0554], ["O", 0.3105, 0.276, 0.3281], ["Si", 0.3333, 0.9891, 0.1483], ["O", 0.3753, 0.9784, 0.6087], ["O", 0.4993, 0.6686, 0.2243], ["Si", 0.2148, 0.6396, 0.9615], ["Si", 0.8113, 0.39, 0.4922], ["Si", 0.1002, 0.3356, 0.8377], ["O", 0.8401, 0.4093, 0.0894], ["Si", 0.6691, 0.6031, 0.4723], ["O", 0.6867, 0.7118, 0.1385], ["O", 0.3543, 0.119, 0.1592], ["O", 0.5395, 0.4146, 0.791], ["O", 0.7972, 0.8713, 0.0339], ["O", 0.0148, 0.9425, 0.0942], ["O", 0.2342, 0.3006, 0.8358], ["O", 0.2806, 0.7587, 0.9767], ["O", 0.2114, 0.9497, 0.1953], ["O", 0.4247, 0.3544, 0.1599], ["O", 0.66, 0.7898, 0.8888], ["O", 0.1038, 0.6604, 0.869], ["O", 0.8299, 0.3062, 0.5986], ["O", 0.7556, 0.3257, 0.387], ["O", 0.334, 0.9604, 0.0093], ["O", 0.5317, 0.1065, 0.5136], ["Si", 0.5208, 0.3278, 0.6877], ["O", 0.8341, 0.7188, 0.7553], ["O", 0.6352, 0.2545, 0.6802], ["Sr", 0.0197, 0.8003, 0.715], ["Sr", 0.5289, 0.1601, 0.0663], ["O", 0.1012, 0.4588, 0.7687], ["O", 0.687, 0.6082, 0.3388], ["O", 0.9501, 0.088, 0.4804], ["O", 0.3474, 0.0507, 0.3925], ["O", 0.6017, 0.974, 0.9995], ["O", 0.8087, 0.1856, 0.7952], ["O", 0.761, 0.9772, 0.8372], ["O", 0.0649, 0.3571, 0.9667], ["O", 0.5362, 0.5998, 0.5007], ["O", 0.0266, 0.9857, 0.3113], ["O", 0.4246, 0.9053, 0.1968], ["Si", 0.0035, 0.5567, 0.4485], ["Si", 0.17, 0.5728, 0.779], ["O", 0.7623, 0.3959, 0.7923], ["O", 0.3968, 0.1973, 0.9302], ["O", 0.1327, 0.9225, 0.9131], ["O", 0.9587, 0.1953, 0.2709], ["Si", 0.2637, 0.8849, 0.9248], ["O", 0.1313, 0.5413, 0.4825], ["Si", 0.4014, 0.0766, 0.5197], ["Si", 0.0598, 0.0147, 0.986], ["Si", 0.653, 0.446, 0.8575], ["Si", 0.8602, 0.0624, 0.8068], ["O", 0.6785, 0.1206, 0.3436], ["O", 0.178, 0.6447, 0.6648], ["O", 0.4165, 0.2487, 0.7145], ["O", 0.3095, 0.1824, 0.5322], ["Si", 0.7627, 0.2845, 0.7148], ["O", 0.2709, 0.0982, 0.7633], ["O", 0.6881, 0.2772, 0.1773], ["Si", 0.9643, 0.7162, 0.2695], ["Si", 0.8554, 0.7565, 0.4842], ["O", 0.1536, 0.9517, 0.6562]]}, "structure_after_r2scan": {"lattice_angstrom": [[11.943, -0.088, -0.033], [-0.088, 11.989, 0.307], [-0.033, 0.307, 12.001]], "sites_fractional": [["Si", 0.2688, 0.1696, 0.3979], ["O", 0.585, 0.9218, 0.4161], ["Sr", 0.4357, 0.7938, 0.3749], ["O", 0.8868, 0.8728, 0.5385], ["Sr", 0.9837, 0.5313, 0.0221], ["Si", 0.2715, 0.9784, 0.7115], ["Si", 0.4429, 0.4926, 0.4966], ["O", 0.9092, 0.0252, 0.6804], ["O", 0.7248, 0.4893, 0.5293], ["O", 0.9523, 0.0419, 0.8993], ["O", 0.928, 0.446, 0.4655], ["Si", 0.6588, 0.2593, 0.3151], ["Sr", 0.2704, 0.2769, 0.0629], ["O", 0.6462, 0.3832, 0.9774], ["O", 0.1726, 0.5729, 0.0736], ["O", 0.7347, 0.0361, 0.5367], ["O", 0.2671, 0.723, 0.4664], ["Sr", 0.098, 0.1559, 0.6236], ["O", 0.1342, 0.1556, 0.4024], ["Si", 0.3337, 0.2094, 0.8173], ["O", 0.0328, 0.2564, 0.7658], ["O", 0.4084, 0.4592, 0.3728], ["Si", 0.0832, 0.9293, 0.2133], ["Si", 0.6275, 0.6143, 0.2181], ["O", 0.3354, 0.5299, 0.5653], ["O", 0.8184, 0.6556, 0.971], ["O", 0.5034, 0.3921, 0.5665], ["O", 0.119, 0.1301, 0.0121], ["O", 0.5324, 0.2947, 0.3381], ["O", 0.0023, 0.5996, 0.3241], ["Si", 0.0106, 0.1115, 0.3552], ["Si", 0.4187, 0.3554, 0.2884], ["O", 0.3103, 0.8869, 0.8088], ["O", 0.6701, 0.5763, 0.8425], ["O", 0.7308, 0.7111, 0.5075], ["Si", 0.7496, 0.6867, 0.8512], ["Si", 0.8626, 0.006, 0.5524], ["O", 0.8772, 0.7764, 0.3456], ["Sr", 0.9436, 0.2283, 0.07], ["O", 0.2868, 0.5694, 0.8712], ["O", 0.6496, 0.5014, 0.1538], ["O", 0.9479, 0.6639, 0.5232], ["Si", 0.7025, 0.9039, 0.9368], ["Si", 0.6262, 0.0395, 0.449], ["O", 0.914, 0.699, 0.1473], ["O", 0.0778, 0.7965, 0.2442], ["Si", 0.7082, 0.3975, 0.0997], ["Si", 0.2336, 0.6181, 0.5407], ["Si", 0.8066, 0.7381, 0.0734], ["Sr", 0.491, 0.7907, 0.0633], ["O", 0.3062, 0.2741, 0.3191], ["Si", 0.3365, 0.9898, 0.1509], ["O", 0.3707, 0.983, 0.6181], ["O", 0.5061, 0.6616, 0.2276], ["Si", 0.2176, 0.6367, 0.9675], ["Si", 0.8055, 0.3903, 0.4909], ["Si", 0.1049, 0.3374, 0.8373], ["O", 0.8397, 0.4024, 0.0838], ["Si", 0.6691, 0.5981, 0.4672], ["O", 0.6928, 0.7152, 0.1423], ["O", 0.3725, 0.1169, 0.1547], ["O", 0.5401, 0.4152, 0.7849], ["O", 0.8055, 0.8655, 0.0236], ["O", 0.0104, 0.9581, 0.1003], ["O", 0.2378, 0.2998, 0.8434], ["O", 0.2807, 0.7564, 0.9853], ["O", 0.2098, 0.9683, 0.1977], ["O", 0.4177, 0.3755, 0.1587], ["O", 0.6599, 0.783, 0.8895], ["O", 0.1099, 0.658, 0.87], ["O", 0.8234, 0.3017, 0.5967], ["O", 0.7504, 0.3309, 0.3851], ["O", 0.3336, 0.9591, 0.0145], ["O", 0.5281, 0.1064, 0.5155], ["Si", 0.5187, 0.3285, 0.6868], ["O", 0.838, 0.7243, 0.7605], ["O", 0.6294, 0.2514, 0.6865], ["Sr", 0.0219, 0.7964, 0.7104], ["Sr", 0.5423, 0.1468, 0.0576], ["O", 0.1139, 0.462, 0.7671], ["O", 0.6944, 0.5938, 0.3358], ["O", 0.9447, 0.0886, 0.477], ["O", 0.3421, 0.0531, 0.3966], ["O", 0.6056, 0.9623, 0.9996], ["O", 0.8107, 0.1813, 0.7928], ["O", 0.7564, 0.9751, 0.8323], ["O", 0.0664, 0.36, 0.9631], ["O", 0.5348, 0.5986, 0.4888], ["O", 0.0278, 0.9854, 0.3179], ["O", 0.4189, 0.8978, 0.2023], ["Si", 0.0026, 0.5596, 0.4556], ["Si", 0.1803, 0.5758, 0.784], ["O", 0.7609, 0.3901, 0.7895], ["O", 0.405, 0.1936, 0.9273], ["O", 0.1305, 0.918, 0.926], ["O", 0.9602, 0.1935, 0.2641], ["Si", 0.2617, 0.8841, 0.934], ["O", 0.1271, 0.5402, 0.5], ["Si", 0.3972, 0.0776, 0.5217], ["Si", 0.06, 0.017, 0.9836], ["Si", 0.654, 0.4432, 0.8516], ["Si", 0.8595, 0.0574, 0.8019], ["O", 0.6689, 0.1271, 0.3456], ["O", 0.1914, 0.6506, 0.6688], ["O", 0.4094, 0.2544, 0.7122], ["O", 0.3084, 0.1846, 0.5301], ["Si", 0.7589, 0.2812, 0.7147], ["O", 0.267, 0.1009, 0.7679], ["O", 0.6793, 0.2807, 0.1783], ["Si", 0.9697, 0.7193, 0.2681], ["Si", 0.8553, 0.7573, 0.4786], ["O", 0.1495, 0.9566, 0.663]]}, "run_times": ["r²SCAN and HSE06 on the channel's crystal in our DFT code (8 atoms): 9 s on 16 vCPUs (AMD EPYC).", "melt, quench and vibrations of the glass with PET-MAD, 6 runs (112 atoms): 2,653 to 2,902 s each on 4 vCPUs (AMD EPYC).", "r²SCAN relaxation of the glass in our DFT code, 6 runs (112 atoms): 242 to 534 s each on 16 vCPUs (AMD EPYC, Intel Xeon).", "levels of the glass in our DFT code, once with HSE06 and twice with dielectric-dependent PBE0, 6 runs (112 atoms): 227 to 497 s each on 16 vCPUs (AMD EPYC, Intel Xeon).", "melt and quench of the insulator on the channel with PET-MAD, 10 runs (234 atoms): 713 to 1,819 s each on 16 vCPUs (AMD EPYC, Intel Xeon).", "r²SCAN relaxation of the stack in our DFT code, 10 runs (234 atoms): 74 to 204 s each on 16 vCPUs (AMD EPYC, Intel Xeon)."]}